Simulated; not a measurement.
{"material": "amorphous Mg₀.₆Al₀.₄O₀.₈₇N₀.₂₂ on 4H-SiC", "family": "amorphous insulators on GaN and silicon carbide", "design": {"channel": "4H-SiC", "host": "Mg", "guest": "Al", "share": 0.4, "nitrogen": 0.2}, "what": "one periodic stack of amorphous Mg₀.₆Al₀.₄O₀.₈₇N₀.₂₂ and 4H-SiC(0001), with two interfaces", "formula": "Al24Mg36C120H24N16O60Si120", "method": "Quenched from the melt with the learned potential PET-MAD, and partly relaxed in r²SCAN with the channel's inner planes held. The barriers use this stack's line-up, HSE06 edges for the channel, and dielectric-dependent PBE0 edges for the vibrating glass. The channel is two mirrored halves, whose backs are capped with hydrogen and face each other across a gap.", "check_against_measurements": {"summary": "Barriers for holes were compared with 18 photoemission values from three groups, mostly of simple oxides on GaN. A change of insulator within one group's values was 0.63 eV off, against 1.03 eV for predicting no change, but among the metal oxides alone it was hardly better than predicting no change. Barriers for electrons failed the same check (1.6 eV off, no better than no change), and oxynitrides, the interface's own dipole and the other properties are unchecked.", "properties": {"barrier for holes": {"bar": "missed, with an error in a change of 0.63 eV, where 0.5 was allowed and predicting no change gives 1.03", "least_change_taken_as_resolved": "0.65 eV"}}, "failed": {"barrier for electrons": "an error in a change of 1.63 eV, against a bar of 0.50 and 1.60 for predicting no change"}}, "known_limit": "Against 12 measured cases on GaN and SiC, ten of this method's conduction edges were within about 0.8 eV, as often high as low. MgO's was about 3 eV too low, and that of an oxide of Al and Ti 1.5 eV too high. So a change in the barrier for electrons between insulators was no better than predicting none.", "caveats": ["By our own rule, a cell is partly crystallised if its cations' strongest Bragg peak is over half a perfect crystal's. Glassy ones have 0.15 to 0.4 of it, and some lie between.", "The hybrid's gaps of these glasses can miss those of real films by about 2 eV either way. Silica's is 9.9 eV against a measured 8.9 (Afanas'ev and Stesmans, 2000), and MgO's barriers on GaN are 2.3 eV for holes and 0.1 for electrons, against a measured 1.2 and 2.8 (Supardan and colleagues, 2019)."], "why_null": "On GaN, this method put the conduction edge about 3 eV too low for MgO, and 1.5 eV too high for an oxide of Al and Ti, so it gives no barrier for electrons for insulators like those.", "quench_ps": 13.8, "partly_crystallised": false, "strongest_bragg_peak_of_the_cations": 0.376, "barriers_ev": {"electrons": null, "holes": 1.921}, "r2scan_gap_at_one_k_point_ev": 2.445, "largest_force_left_ev_angstrom": 0.087, "structure_from_learned_potential": {"lattice_angstrom": [[9.228, 5.328, 0.0], [-9.228, 5.328, 0.0], [0.0, 0.0, 45.147]], "sites_fractional": [["Si", 0.0056, 0.5036, 0.6062], ["Si", 0.1674, 0.8345, 0.6073], ["Si", 0.0014, 0.9993, 0.6083], ["Si", 0.169, 0.3368, 0.6066], ["Si", 0.3333, 0.6687, 0.6071], ["Si", 0.3362, 0.1705, 0.6064], ["Si", 0.5013, 0.5034, 0.6082], ["Si", 0.6677, 0.8338, 0.6067], ["Si", 0.5016, 0.9996, 0.6064], ["Si", 0.6701, 0.3347, 0.6078], ["Si", 0.837, 0.6689, 0.6074], ["Si", 0.8392, 0.1666, 0.6091], ["C", 0.1685, 0.6686, 0.5924], ["C", 0.336, 0.0026, 0.5931], ["C", 0.168, 0.1689, 0.5935], ["C", 0.3344, 0.502, 0.5931], ["C", 0.5014, 0.8339, 0.593], ["C", 0.5042, 0.3366, 0.5936], ["C", 0.6696, 0.6682, 0.5935], ["C", 0.8346, 0.9999, 0.5935], ["C", 0.6703, 0.1676, 0.5944], ["C", 0.836, 0.5012, 0.5939], ["C", 0.0009, 0.8339, 0.5931], ["C", 0.002, 0.3348, 0.5933], ["Si", 0.1669, 0.6668, 0.5511], ["Si", 0.3337, 0.0004, 0.5513], ["Si", 0.1667, 0.167, 0.5514], ["Si", 0.3332, 0.5001, 0.5514], ["Si", 0.5002, 0.8333, 0.5511], ["Si", 0.5008, 0.334, 0.5516], ["Si", 0.6674, 0.6671, 0.5515], ["Si", 0.8334, 0.9998, 0.5517], ["Si", 0.6673, 0.1667, 0.5518], ["Si", 0.8337, 0.5003, 0.5514], ["Si", 0.9997, 0.8334, 0.5515], ["Si", 0.0003, 0.3334, 0.5513], ["C", 0.1667, 0.5, 0.5374], ["C", 0.3333, 0.8333, 0.5374], ["C", 0.1667, 1.0, 0.5374], ["C", 0.3333, 0.3333, 0.5374], ["C", 0.5, 0.6667, 0.5374], ["C", 0.5, 0.1667, 0.5374], ["C", 0.6667, 0.5, 0.5374], ["C", 0.8333, 0.8333, 0.5374], ["C", 0.6667, 1.0, 0.5374], ["C", 0.8333, 0.3333, 0.5374], ["C", 0.0, 0.6667, 0.5374], ["C", 0.0, 0.1667, 0.5374], ["Si", 0.1667, 0.5, 0.4955], ["Si", 0.3333, 0.8333, 0.4955], ["Si", 0.1667, 1.0, 0.4955], ["Si", 0.3333, 0.3333, 0.4955], ["Si", 0.5, 0.6667, 0.4955], ["Si", 0.5, 0.1667, 0.4955], ["Si", 0.6667, 0.5, 0.4955], ["Si", 0.8333, 0.8333, 0.4955], ["Si", 0.6667, 1.0, 0.4955], ["Si", 0.8333, 0.3333, 0.4955], ["Si", 0.0, 0.6667, 0.4955], ["Si", 0.0, 0.1667, 0.4955], ["C", 0.1667, 0.6667, 0.4815], ["C", 0.3333, 0.0, 0.4815], ["C", 0.1667, 0.1667, 0.4815], ["C", 0.3333, 0.5, 0.4815], ["C", 0.5, 0.8333, 0.4815], ["C", 0.5, 0.3333, 0.4815], ["C", 0.6667, 0.6667, 0.4815], ["C", 0.8333, 0.0, 0.4815], ["C", 0.6667, 0.1667, 0.4815], ["C", 0.8333, 0.5, 0.4815], ["C", 0.0, 0.8333, 0.4815], ["C", 0.0, 0.3333, 0.4815], ["Si", 0.1667, 0.6667, 0.4397], ["Si", 0.3333, 0.0, 0.4397], ["Si", 0.1667, 0.1667, 0.4397], ["Si", 0.3333, 0.5, 0.4397], ["Si", 0.5, 0.8333, 0.4397], ["Si", 0.5, 0.3333, 0.4397], ["Si", 0.6667, 0.6667, 0.4397], ["Si", 0.8333, 0.0, 0.4397], ["Si", 0.6667, 0.1667, 0.4397], ["Si", 0.8333, 0.5, 0.4397], ["Si", 0.0, 0.8333, 0.4397], ["Si", 0.0, 0.3333, 0.4397], ["C", 1.0, 0.5, 0.4259], ["C", 0.1667, 0.8333, 0.4259], ["C", 0.0, 0.0, 0.4259], ["C", 0.1667, 0.3333, 0.4259], ["C", 0.3333, 0.6667, 0.4259], ["C", 0.3333, 0.1667, 0.4259], ["C", 0.5, 0.5, 0.4259], ["C", 0.6667, 0.8333, 0.4259], ["C", 0.5, 1.0, 0.4259], ["C", 0.6667, 0.3333, 0.4259], ["C", 0.8333, 0.6667, 0.4259], ["C", 0.8333, 0.1667, 0.4259], ["Si", 1.0, 0.5, 0.3839], ["Si", 0.1667, 0.8333, 0.3839], ["Si", 0.0, 0.0, 0.3839], ["Si", 0.1667, 0.3333, 0.3839], ["Si", 0.3333, 0.6667, 0.3839], ["Si", 0.3333, 0.1667, 0.3839], ["Si", 0.5, 0.5, 0.3839], ["Si", 0.6667, 0.8333, 0.3839], ["Si", 0.5, 1.0, 0.3839], ["Si", 0.6667, 0.3333, 0.3839], ["Si", 0.8333, 0.6667, 0.3839], ["Si", 0.8333, 0.1667, 0.3839], ["C", 0.1667, 0.6667, 0.3699], ["C", 0.3333, 0.0, 0.3699], ["C", 0.1667, 0.1667, 0.3699], ["C", 0.3333, 0.5, 0.3699], ["C", 0.5, 0.8333, 0.3699], ["C", 0.5, 0.3333, 0.3699], ["C", 0.6667, 0.6667, 0.3699], ["C", 0.8333, 0.0, 0.3699], ["C", 0.6667, 0.1667, 0.3699], ["C", 0.8333, 0.5, 0.3699], ["C", 0.0, 0.8333, 0.3699], ["C", 0.0, 0.3333, 0.3699], ["H", 0.1667, 0.6667, 0.3462], ["H", 0.3333, 0.0, 0.3462], ["H", 0.1667, 0.1667, 0.3462], ["H", 0.3333, 0.5, 0.3462], ["H", 0.5, 0.8333, 0.3462], ["H", 0.5, 0.3333, 0.3462], ["H", 0.6667, 0.6667, 0.3462], ["H", 0.8333, 0.0, 0.3462], ["H", 0.6667, 0.1667, 0.3462], ["H", 0.8333, 0.5, 0.3462], ["H", 0.0, 0.8333, 0.3462], ["H", 0.0, 0.3333, 0.3462], ["Si", 0.0002, 0.5052, 0.999], ["Si", 0.1637, 0.8359, 0.9996], ["Si", 0.9984, 0.0064, 0.0014], ["Si", 0.1643, 0.3337, 0.9998], ["Si", 0.3305, 0.6685, 0.9998], ["Si", 0.3309, 0.1708, 0.9987], ["Si", 0.5013, 0.5047, 0.9988], ["Si", 0.6655, 0.8377, 0.0011], ["Si", 0.4998, 0.0068, 0.001], ["Si", 0.6666, 0.337, 0.0012], ["Si", 0.8327, 0.6701, 0.9993], ["Si", 0.8316, 0.1707, 0.0014], ["C", 0.1654, 0.6699, 0.0135], ["C", 0.3297, 0.0026, 0.0137], ["C", 0.1661, 0.1703, 0.0143], ["C", 0.3325, 0.5017, 0.0128], ["C", 0.4974, 0.8353, 0.0139], ["C", 0.4995, 0.3374, 0.0135], ["C", 0.6671, 0.6702, 0.0135], ["C", 0.8312, 0.0037, 0.0148], ["C", 0.6675, 0.172, 0.0151], ["C", 0.8341, 0.5046, 0.0133], ["C", 0.998, 0.8365, 0.0133], ["C", 0.9999, 0.338, 0.0135], ["Si", 0.1666, 0.6673, 0.0556], ["Si", 0.3324, 0.0004, 0.0555], ["Si", 0.1671, 0.1675, 0.0559], ["Si", 0.3333, 0.5001, 0.0554], ["Si", 0.4992, 0.8334, 0.0558], ["Si", 0.4996, 0.3339, 0.0555], ["Si", 0.6668, 0.6669, 0.0557], ["Si", 0.8329, 0.0006, 0.0564], ["Si", 0.6669, 0.1676, 0.0564], ["Si", 0.8336, 0.5009, 0.0557], ["Si", 0.9997, 0.8338, 0.0557], ["Si", 0.0002, 0.3344, 0.0557], ["C", 0.1667, 0.5, 0.0696], ["C", 0.3333, 0.8333, 0.0696], ["C", 0.1667, 1.0, 0.0696], ["C", 0.3333, 0.3333, 0.0696], ["C", 0.5, 0.6667, 0.0696], ["C", 0.5, 0.1667, 0.0696], ["C", 0.6667, 0.5, 0.0696], ["C", 0.8333, 0.8333, 0.0696], ["C", 0.6667, 1.0, 0.0696], ["C", 0.8333, 0.3333, 0.0696], ["C", 0.0, 0.6667, 0.0696], ["C", 0.0, 0.1667, 0.0696], ["Si", 0.1667, 0.5, 0.1115], ["Si", 0.3333, 0.8333, 0.1115], ["Si", 0.1667, 1.0, 0.1115], ["Si", 0.3333, 0.3333, 0.1115], ["Si", 0.5, 0.6667, 0.1115], ["Si", 0.5, 0.1667, 0.1115], ["Si", 0.6667, 0.5, 0.1115], ["Si", 0.8333, 0.8333, 0.1115], ["Si", 0.6667, 1.0, 0.1115], ["Si", 0.8333, 0.3333, 0.1115], ["Si", 0.0, 0.6667, 0.1115], ["Si", 0.0, 0.1667, 0.1115], ["C", 0.1667, 0.6667, 0.1255], ["C", 0.3333, 0.0, 0.1255], ["C", 0.1667, 0.1667, 0.1255], ["C", 0.3333, 0.5, 0.1255], ["C", 0.5, 0.8333, 0.1255], ["C", 0.5, 0.3333, 0.1255], ["C", 0.6667, 0.6667, 0.1255], ["C", 0.8333, 0.0, 0.1255], ["C", 0.6667, 0.1667, 0.1255], ["C", 0.8333, 0.5, 0.1255], ["C", 0.0, 0.8333, 0.1255], ["C", 0.0, 0.3333, 0.1255], ["Si", 0.1667, 0.6667, 0.1673], ["Si", 0.3333, 0.0, 0.1673], ["Si", 0.1667, 0.1667, 0.1673], ["Si", 0.3333, 0.5, 0.1673], ["Si", 0.5, 0.8333, 0.1673], ["Si", 0.5, 0.3333, 0.1673], ["Si", 0.6667, 0.6667, 0.1673], ["Si", 0.8333, 0.0, 0.1673], ["Si", 0.6667, 0.1667, 0.1673], ["Si", 0.8333, 0.5, 0.1673], ["Si", 0.0, 0.8333, 0.1673], ["Si", 0.0, 0.3333, 0.1673], ["C", 1.0, 0.5, 0.1811], ["C", 0.1667, 0.8333, 0.1811], ["C", 0.0, 0.0, 0.1811], ["C", 0.1667, 0.3333, 0.1811], ["C", 0.3333, 0.6667, 0.1811], ["C", 0.3333, 0.1667, 0.1811], ["C", 0.5, 0.5, 0.1811], ["C", 0.6667, 0.8333, 0.1811], ["C", 0.5, 1.0, 0.1811], ["C", 0.6667, 0.3333, 0.1811], ["C", 0.8333, 0.6667, 0.1811], ["C", 0.8333, 0.1667, 0.1811], ["Si", 1.0, 0.5, 0.2231], ["Si", 0.1667, 0.8333, 0.2231], ["Si", 0.0, 0.0, 0.2231], ["Si", 0.1667, 0.3333, 0.2231], ["Si", 0.3333, 0.6667, 0.2231], ["Si", 0.3333, 0.1667, 0.2231], ["Si", 0.5, 0.5, 0.2231], ["Si", 0.6667, 0.8333, 0.2231], ["Si", 0.5, 1.0, 0.2231], ["Si", 0.6667, 0.3333, 0.2231], ["Si", 0.8333, 0.6667, 0.2231], ["Si", 0.8333, 0.1667, 0.2231], ["C", 0.1667, 0.6667, 0.2371], ["C", 0.3333, 0.0, 0.2371], ["C", 0.1667, 0.1667, 0.2371], ["C", 0.3333, 0.5, 0.2371], ["C", 0.5, 0.8333, 0.2371], ["C", 0.5, 0.3333, 0.2371], ["C", 0.6667, 0.6667, 0.2371], ["C", 0.8333, 0.0, 0.2371], ["C", 0.6667, 0.1667, 0.2371], ["C", 0.8333, 0.5, 0.2371], ["C", 0.0, 0.8333, 0.2371], ["C", 0.0, 0.3333, 0.2371], ["H", 0.1667, 0.6667, 0.2608], ["H", 0.3333, 0.0, 0.2608], ["H", 0.1667, 0.1667, 0.2608], ["H", 0.3333, 0.5, 0.2608], ["H", 0.5, 0.8333, 0.2608], ["H", 0.5, 0.3333, 0.2608], ["H", 0.6667, 0.6667, 0.2608], ["H", 0.8333, 0.0, 0.2608], ["H", 0.6667, 0.1667, 0.2608], ["H", 0.8333, 0.5, 0.2608], ["H", 0.0, 0.8333, 0.2608], ["H", 0.0, 0.3333, 0.2608], ["Mg", 0.2763, 0.6095, 0.8393], ["O", 0.1522, 0.3237, 0.9629], ["O", 0.4913, 0.0316, 0.8073], ["Mg", 0.1644, 0.4979, 0.9373], ["Mg", 0.5148, 0.889, 0.8308], ["N", 0.0047, 0.0013, 0.6458], ["O", 0.1604, 0.8851, 0.8585], ["Al", 0.6582, 0.3226, 0.7106], ["O", 0.8791, 0.856, 0.8538], ["Mg", 0.9409, 0.6361, 0.789], ["O", 0.825, 0.0204, 0.921], ["Mg", 0.8362, 0.3477, 0.9363], ["Al", 0.4663, 0.4824, 0.8883], ["O", 0.5109, 0.8588, 0.9229], ["O", 0.3493, 0.8091, 0.744], ["N", 0.853, 0.1674, 0.6467], ["Al", 0.9946, 0.8006, 0.839], ["O", 0.8515, 0.5231, 0.9139], ["O", 0.3791, 0.7132, 0.7985], ["Mg", 0.4553, 0.0211, 0.7632], ["N", 0.1704, 0.8343, 0.6444], ["Al", 0.8822, 0.1106, 0.7688], ["Al", 0.3422, 0.6868, 0.7138], ["Mg", 0.1803, 0.0083, 0.6651], ["O", 0.6576, 0.8267, 0.6443], ["O", 0.7683, 0.2565, 0.8441], ["Mg", 0.8447, 0.0023, 0.8344], ["N", 0.4986, 0.5119, 0.6454], ["Al", 0.0107, 0.1587, 0.6634], ["Mg", 0.1372, 0.0237, 0.7801], ["O", 0.0064, 0.8416, 0.7092], ["O", 0.6648, 0.844, 0.8125], ["Mg", 0.4954, 0.6752, 0.9408], ["N", 0.5111, 0.0246, 0.9641], ["O", 0.9922, 0.321, 0.9169], ["O", 0.1384, 0.6906, 0.9097], ["Al", 0.3092, 0.2998, 0.931], ["Mg", 0.3061, 0.0244, 0.8301], ["Al", 0.1751, 0.512, 0.6653], ["Mg", 0.0106, 0.6708, 0.6665], ["Al", 0.5032, 0.1811, 0.9469], ["O", 0.8339, 0.671, 0.9619], ["O", 0.3487, 0.5335, 0.6921], ["N", 0.5249, 0.5096, 0.8489], ["Mg", 0.4124, 0.3235, 0.825], ["Al", 0.5797, 0.8143, 0.7783], ["O", 0.3397, 0.1771, 0.6432], ["Al", 0.9905, 0.6871, 0.9333], ["Mg", 0.3583, 0.1967, 0.7261], ["O", 0.3402, 0.9935, 0.6894], ["Al", 0.4921, 0.6662, 0.6638], ["N", 0.6837, 0.9929, 0.7565], ["N", 0.1553, 0.1789, 0.6983], ["O", 0.7783, 0.5572, 0.7611], ["N", 0.3346, 0.1769, 0.9609], ["Mg", 0.1653, 0.0005, 0.9377], ["Al", 0.6184, 0.3886, 0.7677], ["Mg", 0.9824, 0.5466, 0.8769], ["Al", 0.0064, 0.0121, 0.7162], ["O", 0.6672, 0.8435, 0.9644], ["O", 0.5786, 0.6782, 0.8988], ["O", 0.2546, 0.1509, 0.8107], ["O", 0.9021, 0.6076, 0.8405], ["Mg", 0.1257, 0.3311, 0.722], ["N", 0.3324, 0.6733, 0.6453], ["Mg", 0.6692, 0.8415, 0.72], ["N", 0.0877, 0.4559, 0.8541], ["Al", 0.255, 0.6561, 0.7684], ["O", 0.0396, 0.8375, 0.8016], ["O", 0.1987, 0.6945, 0.6936], ["Mg", 0.9892, 1.0, 0.8875], ["Mg", 0.34, 0.8517, 0.9426], ["O", 0.6929, 0.1824, 0.6956], ["Al", 0.3258, 0.8416, 0.6635], ["O", 0.3237, 0.6645, 0.9628], ["O", 0.2635, 0.5323, 0.7425], ["Mg", 0.8364, 0.8543, 0.9415], ["Mg", 0.8187, 0.6584, 0.7232], ["Al", 0.9905, 0.1687, 0.9404], ["O", 0.6812, 0.6732, 0.696], ["O", 0.9851, 0.8426, 0.9173], ["O", 0.8313, 0.1692, 0.9643], ["O", 0.1642, 0.3406, 0.6451], ["O", 0.1526, 0.8269, 0.9625], ["O", 0.499, 0.9926, 0.6441], ["Mg", 0.6606, 0.508, 0.6664], ["Mg", 0.4524, 0.521, 0.7328], ["O", 0.3324, 0.9904, 0.9106], ["Mg", 0.4937, 0.159, 0.6648], ["O", 0.4546, 0.3688, 0.7536], ["O", 0.6754, 0.336, 0.645], ["O", 0.9134, 0.1683, 0.8052], ["O", 0.2746, 0.0242, 0.751], ["Al", 0.5221, 0.8102, 0.8873], ["N", 0.2896, 0.4417, 0.9063], ["N", 0.4898, 0.3398, 0.9124], ["Mg", 0.496, 0.1733, 0.8907], ["O", 0.0151, 0.507, 0.6439], ["O", 0.9935, 0.0169, 0.9652], ["O", 0.6648, 0.9355, 0.8645], ["O", 0.5063, 0.8125, 0.6927], ["O", 0.5124, 0.5198, 0.9623], ["O", 0.1298, 0.1505, 0.9177], ["O", 0.5099, 0.3208, 0.6935], ["Al", 0.1097, 0.3388, 0.8845], ["O", 0.0413, 0.4032, 0.6932], ["O", 0.6599, 0.1658, 0.9159], ["O", 0.8394, 0.6651, 0.645], ["N", 0.6214, 0.2394, 0.7471], ["O", 0.9937, 0.0441, 0.7548], ["O", 0.8443, 0.9864, 0.6975], ["O", 0.6191, 0.3565, 0.8062], ["O", 0.8253, 0.4876, 0.7015], ["Al", 0.6076, 0.201, 0.8241], ["Mg", 0.7879, 0.1242, 0.8866], ["Mg", 0.3384, 0.3391, 0.6681], ["Al", 0.951, 0.2828, 0.8372], ["Al", 0.7253, 0.1536, 0.7345], ["Mg", 0.6953, 0.477, 0.8427], ["O", 0.0015, 0.5117, 0.9623], ["N", 0.9761, 0.1658, 0.8648], ["Al", 0.6597, 0.0147, 0.9418], ["Mg", 0.675, 0.0059, 0.668], ["Mg", 0.6657, 0.7294, 0.8499], ["Mg", 0.829, 0.831, 0.6663], ["Mg", 0.8557, 0.3351, 0.6672], ["Mg", 0.9761, 0.4705, 0.7306], ["O", 0.6662, 0.3365, 0.9638], ["O", 0.0704, 0.5973, 0.7661], ["O", 0.9188, 0.2596, 0.7434], ["Al", 0.2535, 0.839, 0.885], ["N", 0.3711, 0.789, 0.8644], ["Mg", 0.2122, 0.8682, 0.7217], ["O", 0.4781, 0.1908, 0.85], ["O", 0.5727, 0.7001, 0.7511], ["Mg", 0.6664, 0.4924, 0.9369]]}, "structure_after_r2scan": {"lattice_angstrom": [[9.228, 5.328, 0.0], [-9.228, 5.328, 0.0], [0.0, 0.0, 45.147]], "sites_fractional": [["Si", 0.0056, 0.5011, 0.6065], ["Si", 0.1686, 0.8322, 0.6076], ["Si", 0.0021, 0.9972, 0.6081], ["Si", 0.1694, 0.3345, 0.6066], ["Si", 0.3329, 0.6655, 0.6069], ["Si", 0.3367, 0.1684, 0.6064], ["Si", 0.5017, 0.501, 0.6082], ["Si", 0.6679, 0.8314, 0.6064], ["Si", 0.5016, 0.9975, 0.6063], ["Si", 0.6701, 0.3323, 0.6078], ["Si", 0.8371, 0.6662, 0.6072], ["Si", 0.839, 0.1639, 0.6088], ["C", 0.1683, 0.6663, 0.5925], ["C", 0.3362, 0.0007, 0.5932], ["C", 0.1687, 0.1672, 0.5935], ["C", 0.3347, 0.4996, 0.5931], ["C", 0.5014, 0.8318, 0.593], ["C", 0.5043, 0.3345, 0.5937], ["C", 0.6699, 0.6661, 0.5934], ["C", 0.8349, 0.9977, 0.5933], ["C", 0.6701, 0.1655, 0.5944], ["C", 0.8363, 0.4989, 0.594], ["C", 0.0018, 0.8318, 0.5932], ["C", 0.0024, 0.3331, 0.5934], ["Si", 0.1668, 0.6664, 0.5511], ["Si", 0.3337, 0.0001, 0.5513], ["Si", 0.1668, 0.1668, 0.5515], ["Si", 0.3332, 0.4997, 0.5514], ["Si", 0.5001, 0.833, 0.5512], ["Si", 0.5008, 0.3337, 0.5516], ["Si", 0.6675, 0.6667, 0.5515], ["Si", 0.8334, 0.9994, 0.5516], ["Si", 0.6673, 0.1664, 0.5518], ["Si", 0.8338, 0.4999, 0.5515], ["Si", 1.0, 0.833, 0.5515], ["Si", 0.0004, 0.3332, 0.5514], ["C", 0.1667, 0.5, 0.5374], ["C", 0.3333, 0.8333, 0.5374], ["C", 0.1667, 1.0, 0.5374], ["C", 0.3333, 0.3333, 0.5374], ["C", 0.5, 0.6667, 0.5374], ["C", 0.5, 0.1667, 0.5374], ["C", 0.6667, 0.5, 0.5374], ["C", 0.8333, 0.8333, 0.5374], ["C", 0.6667, 1.0, 0.5374], ["C", 0.8333, 0.3333, 0.5374], ["C", 0.0, 0.6667, 0.5374], ["C", 0.0, 0.1667, 0.5374], ["Si", 0.1667, 0.5, 0.4955], ["Si", 0.3333, 0.8333, 0.4955], ["Si", 0.1667, 1.0, 0.4955], ["Si", 0.3333, 0.3333, 0.4955], ["Si", 0.5, 0.6667, 0.4955], ["Si", 0.5, 0.1667, 0.4955], ["Si", 0.6667, 0.5, 0.4955], ["Si", 0.8333, 0.8333, 0.4955], ["Si", 0.6667, 1.0, 0.4955], ["Si", 0.8333, 0.3333, 0.4955], ["Si", 0.0, 0.6667, 0.4955], ["Si", 0.0, 0.1667, 0.4955], ["C", 0.1667, 0.6667, 0.4815], ["C", 0.3333, 0.0, 0.4815], ["C", 0.1667, 0.1667, 0.4815], ["C", 0.3333, 0.5, 0.4815], ["C", 0.5, 0.8333, 0.4815], ["C", 0.5, 0.3333, 0.4815], ["C", 0.6667, 0.6667, 0.4815], ["C", 0.8333, 0.0, 0.4815], ["C", 0.6667, 0.1667, 0.4815], ["C", 0.8333, 0.5, 0.4815], ["C", 0.0, 0.8333, 0.4815], ["C", 0.0, 0.3333, 0.4815], ["Si", 0.1667, 0.6667, 0.4397], ["Si", 0.3333, 0.0, 0.4397], ["Si", 0.1667, 0.1667, 0.4397], ["Si", 0.3333, 0.5, 0.4397], ["Si", 0.5, 0.8333, 0.4397], ["Si", 0.5, 0.3333, 0.4397], ["Si", 0.6667, 0.6667, 0.4397], ["Si", 0.8333, 0.0, 0.4397], ["Si", 0.6667, 0.1667, 0.4397], ["Si", 0.8333, 0.5, 0.4397], ["Si", 0.0, 0.8333, 0.4397], ["Si", 0.0, 0.3333, 0.4397], ["C", 1.0, 0.5, 0.4259], ["C", 0.1667, 0.8333, 0.4259], ["C", 0.0, 0.0, 0.4259], ["C", 0.1667, 0.3333, 0.4259], ["C", 0.3333, 0.6667, 0.4259], ["C", 0.3333, 0.1667, 0.4259], ["C", 0.5, 0.5, 0.4259], ["C", 0.6667, 0.8333, 0.4259], ["C", 0.5, 1.0, 0.4259], ["C", 0.6667, 0.3333, 0.4259], ["C", 0.8333, 0.6667, 0.4259], ["C", 0.8333, 0.1667, 0.4259], ["Si", 1.0, 0.5, 0.3839], ["Si", 0.1667, 0.8333, 0.3839], ["Si", 0.0, 0.0, 0.3839], ["Si", 0.1667, 0.3333, 0.3839], ["Si", 0.3333, 0.6667, 0.3839], ["Si", 0.3333, 0.1667, 0.3839], ["Si", 0.5, 0.5, 0.3839], ["Si", 0.6667, 0.8333, 0.3839], ["Si", 0.5, 1.0, 0.3839], ["Si", 0.6667, 0.3333, 0.3839], ["Si", 0.8333, 0.6667, 0.3839], ["Si", 0.8333, 0.1667, 0.3839], ["C", 0.1667, 0.6667, 0.3699], ["C", 0.3333, 0.0, 0.3699], ["C", 0.1667, 0.1667, 0.3699], ["C", 0.3333, 0.5, 0.3699], ["C", 0.5, 0.8333, 0.3699], ["C", 0.5, 0.3333, 0.3699], ["C", 0.6667, 0.6667, 0.3699], ["C", 0.8333, 0.0, 0.3699], ["C", 0.6667, 0.1667, 0.3699], ["C", 0.8333, 0.5, 0.3699], ["C", 0.0, 0.8333, 0.3699], ["C", 0.0, 0.3333, 0.3699], ["H", 0.1667, 0.6667, 0.3462], ["H", 0.3333, 0.0, 0.3462], ["H", 0.1667, 0.1667, 0.3462], ["H", 0.3333, 0.5, 0.3462], ["H", 0.5, 0.8333, 0.3462], ["H", 0.5, 0.3333, 0.3462], ["H", 0.6667, 0.6667, 0.3462], ["H", 0.8333, 0.0, 0.3462], ["H", 0.6667, 0.1667, 0.3462], ["H", 0.8333, 0.5, 0.3462], ["H", 0.0, 0.8333, 0.3462], ["H", 0.0, 0.3333, 0.3462], ["Si", 0.9978, 0.5014, 0.9986], ["Si", 0.1618, 0.8314, 0.9994], ["Si", 0.9961, 0.002, 0.0013], ["Si", 0.1622, 0.3297, 0.9994], ["Si", 0.3282, 0.6642, 0.9995], ["Si", 0.3261, 0.1654, 0.999], ["Si", 0.4995, 0.5004, 0.999], ["Si", 0.6635, 0.8342, 0.0011], ["Si", 0.498, 0.0043, 0.9998], ["Si", 0.6652, 0.3338, 0.0012], ["Si", 0.8304, 0.6658, 0.9994], ["Si", 0.8297, 0.1664, 0.0009], ["C", 0.1634, 0.666, 0.0133], ["C", 0.3281, 0.9989, 0.0135], ["C", 0.163, 0.1668, 0.0144], ["C", 0.3306, 0.4981, 0.0126], ["C", 0.4955, 0.8329, 0.0134], ["C", 0.4973, 0.333, 0.0134], ["C", 0.6653, 0.667, 0.0136], ["C", 0.8295, 0.0005, 0.0148], ["C", 0.666, 0.1686, 0.0147], ["C", 0.8323, 0.501, 0.0133], ["C", 0.9965, 0.8331, 0.0132], ["C", 0.998, 0.3346, 0.013], ["Si", 0.1662, 0.6665, 0.0555], ["Si", 0.3321, 0.9996, 0.0553], ["Si", 0.1664, 0.1669, 0.0559], ["Si", 0.3328, 0.4993, 0.0552], ["Si", 0.4988, 0.8331, 0.0555], ["Si", 0.4992, 0.3332, 0.0554], ["Si", 0.6666, 0.6665, 0.0556], ["Si", 0.8326, 0.0001, 0.0562], ["Si", 0.6666, 0.1669, 0.0561], ["Si", 0.8333, 0.5002, 0.0556], ["Si", 0.9995, 0.8332, 0.0555], ["Si", 0.9998, 0.3338, 0.0554], ["C", 0.1667, 0.5, 0.0696], ["C", 0.3333, 0.8333, 0.0696], ["C", 0.1667, 1.0, 0.0696], ["C", 0.3333, 0.3333, 0.0696], ["C", 0.5, 0.6667, 0.0696], ["C", 0.5, 0.1667, 0.0696], ["C", 0.6667, 0.5, 0.0696], ["C", 0.8333, 0.8333, 0.0696], ["C", 0.6667, 1.0, 0.0696], ["C", 0.8333, 0.3333, 0.0696], ["C", 0.0, 0.6667, 0.0696], ["C", 0.0, 0.1667, 0.0696], ["Si", 0.1667, 0.5, 0.1115], ["Si", 0.3333, 0.8333, 0.1115], ["Si", 0.1667, 1.0, 0.1115], ["Si", 0.3333, 0.3333, 0.1115], ["Si", 0.5, 0.6667, 0.1115], ["Si", 0.5, 0.1667, 0.1115], ["Si", 0.6667, 0.5, 0.1115], ["Si", 0.8333, 0.8333, 0.1115], ["Si", 0.6667, 1.0, 0.1115], ["Si", 0.8333, 0.3333, 0.1115], ["Si", 0.0, 0.6667, 0.1115], ["Si", 0.0, 0.1667, 0.1115], ["C", 0.1667, 0.6667, 0.1255], ["C", 0.3333, 0.0, 0.1255], ["C", 0.1667, 0.1667, 0.1255], ["C", 0.3333, 0.5, 0.1255], ["C", 0.5, 0.8333, 0.1255], ["C", 0.5, 0.3333, 0.1255], ["C", 0.6667, 0.6667, 0.1255], ["C", 0.8333, 0.0, 0.1255], ["C", 0.6667, 0.1667, 0.1255], ["C", 0.8333, 0.5, 0.1255], ["C", 0.0, 0.8333, 0.1255], ["C", 0.0, 0.3333, 0.1255], ["Si", 0.1667, 0.6667, 0.1673], ["Si", 0.3333, 0.0, 0.1673], ["Si", 0.1667, 0.1667, 0.1673], ["Si", 0.3333, 0.5, 0.1673], ["Si", 0.5, 0.8333, 0.1673], ["Si", 0.5, 0.3333, 0.1673], ["Si", 0.6667, 0.6667, 0.1673], ["Si", 0.8333, 0.0, 0.1673], ["Si", 0.6667, 0.1667, 0.1673], ["Si", 0.8333, 0.5, 0.1673], ["Si", 0.0, 0.8333, 0.1673], ["Si", 0.0, 0.3333, 0.1673], ["C", 1.0, 0.5, 0.1811], ["C", 0.1667, 0.8333, 0.1811], ["C", 0.0, 0.0, 0.1811], ["C", 0.1667, 0.3333, 0.1811], ["C", 0.3333, 0.6667, 0.1811], ["C", 0.3333, 0.1667, 0.1811], ["C", 0.5, 0.5, 0.1811], ["C", 0.6667, 0.8333, 0.1811], ["C", 0.5, 1.0, 0.1811], ["C", 0.6667, 0.3333, 0.1811], ["C", 0.8333, 0.6667, 0.1811], ["C", 0.8333, 0.1667, 0.1811], ["Si", 1.0, 0.5, 0.2231], ["Si", 0.1667, 0.8333, 0.2231], ["Si", 0.0, 0.0, 0.2231], ["Si", 0.1667, 0.3333, 0.2231], ["Si", 0.3333, 0.6667, 0.2231], ["Si", 0.3333, 0.1667, 0.2231], ["Si", 0.5, 0.5, 0.2231], ["Si", 0.6667, 0.8333, 0.2231], ["Si", 0.5, 1.0, 0.2231], ["Si", 0.6667, 0.3333, 0.2231], ["Si", 0.8333, 0.6667, 0.2231], ["Si", 0.8333, 0.1667, 0.2231], ["C", 0.1667, 0.6667, 0.2371], ["C", 0.3333, 0.0, 0.2371], ["C", 0.1667, 0.1667, 0.2371], ["C", 0.3333, 0.5, 0.2371], ["C", 0.5, 0.8333, 0.2371], ["C", 0.5, 0.3333, 0.2371], ["C", 0.6667, 0.6667, 0.2371], ["C", 0.8333, 0.0, 0.2371], ["C", 0.6667, 0.1667, 0.2371], ["C", 0.8333, 0.5, 0.2371], ["C", 0.0, 0.8333, 0.2371], ["C", 0.0, 0.3333, 0.2371], ["H", 0.1667, 0.6667, 0.2608], ["H", 0.3333, 0.0, 0.2608], ["H", 0.1667, 0.1667, 0.2608], ["H", 0.3333, 0.5, 0.2608], ["H", 0.5, 0.8333, 0.2608], ["H", 0.5, 0.3333, 0.2608], ["H", 0.6667, 0.6667, 0.2608], ["H", 0.8333, 0.0, 0.2608], ["H", 0.6667, 0.1667, 0.2608], ["H", 0.8333, 0.5, 0.2608], ["H", 0.0, 0.8333, 0.2608], ["H", 0.0, 0.3333, 0.2608], ["Mg", 0.2667, 0.5847, 0.8393], ["O", 0.1493, 0.3159, 0.9624], ["O", 0.4818, 0.006, 0.8069], ["Mg", 0.1601, 0.4916, 0.9359], ["Mg", 0.505, 0.8605, 0.8302], ["N", 0.0057, 0.9984, 0.6457], ["O", 0.1512, 0.8452, 0.8566], ["Al", 0.6568, 0.3133, 0.7115], ["O", 0.871, 0.8327, 0.8532], ["Mg", 0.9185, 0.612, 0.789], ["O", 0.8208, 0.0068, 0.9204], ["Mg", 0.8303, 0.3345, 0.9357], ["Al", 0.4616, 0.4635, 0.8891], ["O", 0.5093, 0.8482, 0.922], ["O", 0.3367, 0.7932, 0.7454], ["N", 0.8518, 0.1622, 0.6465], ["Al", 0.9838, 0.7748, 0.8384], ["O", 0.8441, 0.5097, 0.9134], ["O", 0.3619, 0.6879, 0.7981], ["Mg", 0.4426, 0.0076, 0.7631], ["N", 0.1747, 0.8311, 0.6448], ["Al", 0.8731, 0.0902, 0.768], ["Al", 0.358, 0.6828, 0.7161], ["Mg", 0.1823, 0.0047, 0.6648], ["O", 0.6572, 0.8218, 0.644], ["O", 0.7588, 0.2299, 0.8435], ["Mg", 0.8383, 0.9786, 0.8333], ["N", 0.4996, 0.5086, 0.6455], ["Al", 0.0099, 0.1559, 0.663], ["Mg", 0.1277, 0.0037, 0.7805], ["O", 0.0071, 0.828, 0.7091], ["O", 0.6493, 0.8135, 0.8094], ["Mg", 0.4951, 0.6686, 0.942], ["N", 0.5084, 0.0246, 0.9626], ["O", 0.9887, 0.3089, 0.9165], ["O", 0.1313, 0.6663, 0.91], ["Al", 0.2976, 0.2849, 0.9313], ["Mg", 0.2985, 0.9977, 0.8309], ["Al", 0.1766, 0.5112, 0.6668], ["Mg", 0.011, 0.6691, 0.6658], ["Al", 0.4958, 0.1867, 0.9475], ["O", 0.8306, 0.6628, 0.962], ["O", 0.3527, 0.5299, 0.6929], ["N", 0.5189, 0.485, 0.8499], ["Mg", 0.4037, 0.2974, 0.826], ["Al", 0.5581, 0.796, 0.7758], ["O", 0.3415, 0.1737, 0.6433], ["Al", 0.9853, 0.6706, 0.9338], ["Mg", 0.3489, 0.1776, 0.7249], ["O", 0.341, 0.9873, 0.6903], ["Al", 0.4897, 0.6616, 0.6631], ["N", 0.6778, 0.9729, 0.7551], ["N", 0.1572, 0.168, 0.6984], ["O", 0.7539, 0.5416, 0.7613], ["N", 0.3228, 0.1663, 0.9613], ["Mg", 0.1591, 0.9859, 0.9371], ["Al", 0.6026, 0.3671, 0.7683], ["Mg", 0.9752, 0.5263, 0.8767], ["Al", 0.0065, 0.9984, 0.7157], ["O", 0.6645, 0.8383, 0.9644], ["O", 0.5742, 0.6567, 0.9009], ["O", 0.2443, 0.1232, 0.8123], ["O", 0.8883, 0.5813, 0.8394], ["Mg", 0.1066, 0.3022, 0.7227], ["N", 0.3313, 0.6674, 0.6451], ["Mg", 0.6682, 0.8291, 0.7181], ["N", 0.0769, 0.4328, 0.8537], ["Al", 0.2356, 0.6344, 0.7683], ["O", 0.0191, 0.8144, 0.8008], ["O", 0.203, 0.681, 0.6942], ["Mg", 0.974, 0.9791, 0.8879], ["Mg", 0.3392, 0.8455, 0.9423], ["O", 0.6895, 0.1736, 0.6957], ["Al", 0.3297, 0.8354, 0.6642], ["O", 0.3211, 0.658, 0.9625], ["O", 0.231, 0.5018, 0.743], ["Mg", 0.8326, 0.8429, 0.942], ["Mg", 0.821, 0.6446, 0.7232], ["Al", 0.985, 0.1573, 0.9402], ["O", 0.692, 0.6718, 0.6965], ["O", 0.9794, 0.827, 0.9172], ["O", 0.8283, 0.1615, 0.9637], ["O", 0.1652, 0.3366, 0.6451], ["O", 0.1507, 0.8187, 0.9622], ["O", 0.4987, 0.989, 0.6439], ["Mg", 0.6607, 0.5034, 0.6667], ["Mg", 0.4205, 0.4879, 0.7339], ["O", 0.3185, 0.9652, 0.9087], ["Mg", 0.4948, 0.1542, 0.665], ["O", 0.4374, 0.3459, 0.755], ["O", 0.6751, 0.3323, 0.6451], ["O", 0.9054, 0.145, 0.8045], ["O", 0.2646, 0.0084, 0.7509], ["Al", 0.52, 0.7878, 0.8874], ["N", 0.2832, 0.4223, 0.9053], ["N", 0.4837, 0.3171, 0.9141], ["Mg", 0.4886, 0.1472, 0.8916], ["O", 0.0148, 0.5039, 0.6443], ["O", 0.9886, 0.0086, 0.965], ["O", 0.6595, 0.9073, 0.863], ["O", 0.5069, 0.812, 0.6913], ["O", 0.5102, 0.5119, 0.9625], ["O", 0.1214, 0.1356, 0.9174], ["O", 0.5107, 0.3151, 0.6942], ["Al", 0.1017, 0.3174, 0.8842], ["O", 0.0386, 0.3845, 0.6923], ["O", 0.663, 0.1523, 0.9136], ["O", 0.8391, 0.661, 0.6447], ["N", 0.6117, 0.222, 0.7475], ["O", 0.9903, 0.0306, 0.7541], ["O", 0.8469, 0.979, 0.6972], ["O", 0.6077, 0.3307, 0.8066], ["O", 0.8262, 0.4754, 0.7024], ["Al", 0.5977, 0.1748, 0.824], ["Mg", 0.779, 0.1035, 0.8849], ["Mg", 0.3385, 0.3355, 0.6679], ["Al", 0.943, 0.2598, 0.8367], ["Al", 0.7161, 0.1372, 0.7344], ["Mg", 0.6848, 0.4442, 0.8446], ["O", 0.9962, 0.5065, 0.9617], ["N", 0.9679, 0.1439, 0.8642], ["Al", 0.6561, 0.0083, 0.9406], ["Mg", 0.6739, 0.0003, 0.6672], ["Mg", 0.6581, 0.704, 0.8471], ["Mg", 0.8289, 0.8263, 0.6656], ["Mg", 0.854, 0.3297, 0.667], ["Mg", 0.9877, 0.4607, 0.7293], ["O", 0.6644, 0.3326, 0.9638], ["O", 0.0529, 0.584, 0.7655], ["O", 0.9089, 0.2419, 0.7433], ["Al", 0.2464, 0.8105, 0.8846], ["N", 0.3667, 0.7619, 0.8646], ["Mg", 0.2084, 0.8529, 0.7215], ["O", 0.4712, 0.1645, 0.8506], ["O", 0.5143, 0.6856, 0.7443], ["Mg", 0.6639, 0.4876, 0.9368]]}, "definitions": "The barrier for holes is the channel's valence edge less the insulator's, and that for electrons is the insulator's conduction edge less the channel's. By our own rule, the glass's valence edge passes over one filled level for every 20 anions, which in oxides usually puts it 0.2 to 0.7 eV under the highest, and with nitrogen can put it further. Its conduction edge passes over up to as many empty levels that are spread over fewer than ten atoms.", "run_times": ["r²SCAN and HSE06 on the channel's crystal (8 atoms): 8 s on 16 vCPUs (Intel Xeon).", "melt, quench and vibrations of the glass with PET-MAD, 6 runs (136 atoms): 2,741 to 2,899 s each on 4 vCPUs (AMD EPYC).", "r²SCAN relaxation of the glass in the DFT code, 6 runs (136 atoms): 230 to 442 s each on 16 vCPUs (Intel Xeon).", "levels of the glass in the DFT code, once with HSE06 and twice with dielectric-dependent PBE0, 6 runs (136 atoms): 457 to 921 s each on 16 vCPUs (Intel Xeon).", "melt and quench of the insulator on the channel with PET-MAD, 10 runs (304 atoms): 1,150 to 2,002 s each on 16 vCPUs (AMD EPYC).", "r²SCAN relaxation of the stack in the DFT code, 10 runs (400 atoms): 253 to 696 s each on 16 vCPUs (Intel Xeon)."]}